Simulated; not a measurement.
{"formula": "Na2(SH)Br", "space_group": "P2_1/m", "property": "relaxed structure and formation energy", "method": {"name": "r²SCAN", "program": "dft", "known_error": "On compounds other than oxides and halides in our tests, it missed measured formation enthalpies by 0.06 eV per atom and volumes by 1.6% on average. Its competing phases and elements may have used any of our builds. Put on one zero, their energies agreed within 0.13 meV per atom in nine of ten, but about one magnetic run in fifty ended in another state."}, "notes": ["A learned potential took the relaxation's first steps, and DFT finished it. No distortion of lower symmetry was looked for, except any that an order of spins or orbitals brings, so the crystal may be unstable against one.", "The hull is built from a list of measured and predicted phases of these elements, in the same method. Most of those were relaxed by a learned potential and then loosely by DFT, which in a few left the potential's cell as it was.", "The formation energy leaves out zero-point energy, which matters with so much hydrogen.", "A label such as Na1 counts that element's sites, in the structure's order.", "Our list of phases has no other structure of this formula, so none was compared.", "The gap in r²SCAN is typically 20 to 30% too narrow, by our tests."], "structure": {"cell": {"a": 5.958, "b": 4.324, "c": 8.11, "beta": 96.34}, "sites": [["Na", "2e", 0.2146, 0.25, 0.3639], ["Na", "2e", 0.2643, 0.25, 0.8943], ["H", "2e", 0.6212, 0.25, 0.7403], ["S", "2e", 0.7697, 0.25, 0.8779], ["Br", "2e", 0.7278, 0.25, 0.3748]], "relaxed_in": "r²SCAN", "before_relaxation": {"source": "a calculated one from the Alexandria database", "space_group": "P2_1/m", "cell": {"a": 6.039, "b": 4.357, "c": 8.191, "beta": 96.67}, "sites": [["Na", "2e", 0.2121, 0.25, 0.3639], ["Na", "2e", 0.2642, 0.25, 0.8963], ["H", "2e", 0.619, 0.25, 0.7425], ["S", "2e", 0.7701, 0.25, 0.8783], ["Br", "2e", 0.7276, 0.25, 0.3742]]}}, "values": {"formation_energy_eV_per_atom": -1.205, "energy_above_hull_meV_per_atom": 5, "cohesive_energy_eV_per_atom": 2.96, "band_gap_eV": 4.02, "gap_is_direct": false, "least_direct_gap_eV": 4.04, "density_g_per_cm3": 2.54, "volume_Å3_per_atom": 20.77, "magnetic_order": "none", "dimensions_of_bonding": 3, "is_polar": false, "nearest_neighbours_Å": {"H–S": 1.35, "Na–S": 2.87, "Na–Br": 2.91}, "neighbours": {"Na1": "4 Br (1 at 2.91, 2 at 3.02 and 1 at 3.05 Å) and 2 S at 2.93 Å [NaBr₄S₂ octahedron, angles 85 to 97°]", "Na2": "4 S (2 at 2.87, 1 at 2.93 and 1 at 3.03 Å) and 2 Br at 3.08 Å [NaS₄Br₂ octahedron, angles 83 to 100°]", "H": "1 S at 1.35 Å, facing 2 Br at 3.07 Å (S–H···Br 128°, beyond van der Waals contact)", "S": "1 H at 1.35 Å and 6 Na (2 at 2.87, 3 at 2.93 and 1 at 3.03 Å)", "Br": "6 Na at 2.91 to 3.08 Å"}, "shortest_distances_of_other_pairs_Å": {"Na–Na": 3.8}, "lowest_mixture_of_other_formulas": [{"formula": "NaSH", "space_group": "P2_1/m", "share_of_atoms": 0.6, "formation_energy_eV_per_atom": -0.812, "structure_is_from": "the Materials Project"}, {"formula": "NaBr", "space_group": "Fm-3m", "share_of_atoms": 0.4, "formation_energy_eV_per_atom": -1.807, "structure_is_from": "the Materials Project"}], "energy_above_that_mixture_meV_per_atom": 5}, "notes_on_the_results": {"notes": ["Through its 2 S and 4 Br, Na1 shares edges with 12 Na, and corners with 6 Na (Na–S/Br–Na 173 to 177°). Through its 4 S and 2 Br, Na2 shares edges with 12 Na, and corners with 6 Na (Na–S/Br–Na 173 to 177°).", "The formation energy is relative to bcc Na, H₂ molecules, orthorhombic S₈ and solid Br₂.", "No moments survive from a start with parallel spins.", "The band gap is indirect, from the zone-boundary point k = (0, 0, 0.5) to Γ. The least direct gap lies at Γ. Here k is in the reciprocal axes of the conventional cell."]}, "run_times": {"relaxation_and_ground_state": ["The learned potential PET-MAD, first guess at the structure, which DFT may not use (10 atoms): 19 s on 4 vCPUs (AMD EPYC).", "r²SCAN single point, 2 runs (10 atoms): 7 s (48 k-points, spin-polarised) and 12 s (200 k-points) on 4 vCPUs (AMD EPYC).", "r²SCAN relaxation (10 atoms, 48 k-points, 4 steps): 6 s on 4 vCPUs (AMD EPYC).", "r²SCAN single point with band energies (10 atoms, 48 k-points, bands at 113 k-points): 6 s on 16 vCPUs (Intel Xeon).", "r²SCAN single point with band energies (10 atoms, 48 k-points, bands at 20 k-points): 5 s on 4 vCPUs (AMD EPYC).", "Together these used 4.9 vCPU-minutes."]}}